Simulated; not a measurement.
{"formula": "La11Pt4In9", "space_group": "Cmmm", "property": "orbital make-up of the electronic states", "method": {"name": "r²SCAN, with Löwdin's projections of the states", "program": "our DFT code", "known_error": "In our tests on 61 crystals, our DFT code and VASP agreed within 0.05 eV on a centre and 1 point on a share nine times in ten, but another choice of orbitals often changes a share by 10 to 60% of itself, and typically moves a centre by 0.1 eV, or by 0.3 for an early metal's d and 0.7 for a metal's p."}, "notes": ["Our DFT code projects the states on free atoms' orbitals, made orthogonal by Löwdin's method, and our own script averages over energy, so counts and shares are approximate.", "A shell's centre is the mean energy of the middle 80% of its filled states, over all its element's atoms, and its marks are the means around their 10% and 90% points. Its count includes its share of the bonds, so a formally empty shell has one too.", "Energies are from the Fermi level, and states are counted down to −12 eV, or −17 for La 5d, In 5s and In 5p. A shell may have gaps between its marks, so its centre is a mean and needn't be a level. Weight in a distant band can pull a mark far out, and the centre too.", "Densities of states are of both spins, and are converged to about 5%, except beside narrow peaks and in dips. Those at the Fermi level are averaged over about 0.1 eV, so beside a steep edge they take in its tail.", "The rest of the states lies in shells that aren't named, such as most elements' outer s, or in no orbital, as between the atoms. Most metals' empty p shells aren't projected on, so their neighbours' counts and shares take in part of that weight.", "The d shell of La is wide enough to take in part of the neighbours' states, so its weight in the filled states and at the Fermi level can be too high.", "The f shell of La is empty in the free atom, so its count is mixed in from other states, and its weight in the filled states and at the Fermi level depends much on the projection.", "These states are calculated without spin–orbit coupling, which would split In 5p and Pt 5d."], "structure": {"cell": {"a": 15.2, "b": 22.76, "c": 3.914}, "sites": [["La", "2a", 0, 0, 0], ["La", "4g", 0.3112, 0, 0], ["La", "4i", 0, 0.1613, 0], ["La", "4i", 0, 0.3736, 0], ["La", "8p", 0.2445, 0.1717, 0], ["Pt", "8q", 0.1553, 0.3989, 0.5], ["In", "2c", 0.5, 0, 0.5], ["In", "8q", 0.1005, 0.264, 0.5], ["In", "8q", 0.1484, 0.0695, 0.5]], "relaxed_in": "r²SCAN", "starting_structure": "a calculated one from the Alexandria database"}, "values": {"filled_shells": {"La 5d": {"electrons_per_atom": 2.1, "centre_eV": -2.15, "lower_mark_eV": -5.2, "upper_mark_eV": -0.3}, "La 4f": {"electrons_per_atom": 0.2, "centre_eV": -1.63, "lower_mark_eV": -3.9, "upper_mark_eV": -0.2}, "Pt 5d": {"electrons_per_atom": 8.9, "centre_eV": -3.44, "lower_mark_eV": -4.1, "upper_mark_eV": -2.7}, "In 5s": {"electrons_per_atom": 1.2, "centre_eV": -5.42, "lower_mark_eV": -6.6, "upper_mark_eV": -2.7}, "In 5p": {"electrons_per_atom": 2.0, "centre_eV": -1.68, "lower_mark_eV": -4.4, "upper_mark_eV": -0.4}}, "states_at_the_fermi_level_per_eV_per_atom": 0.61, "mean_states_per_eV_per_atom_in_ranges_from_the_fermi_level": {"−1.5 to 0 eV": 0.7, "−0.3 to 0 eV": 0.66, "0 to 0.3 eV": 0.56, "0 to 1.5 eV": 0.85}, "shares_at_the_fermi_level_percent": {"La 5d": 57, "In 5p": 23, "La 4f": 7, "Pt 5d": 4, "In 5s": 2, "the rest": 8}, "states_at_the_fermi_level_per_eV_per_atom_of_its_element": {"La 5d": 0.77, "La 4f": 0.09, "Pt 5d": 0.13, "In 5s": 0.029, "In 5p": 0.37}}, "ground_state": {"method": "r²SCAN", "program": "our DFT code", "energy_above_hull_meV_per_atom": 0, "magnetic_order": "none"}, "notes_on_the_results": {"notes": ["Within 1.5 eV of the Fermi level the density of states, per eV and atom and averaged over about 0.1 eV, is highest (1.75) at the upper end of that range. Within 1.5 eV of the Fermi level it is lowest (0.55) at +0.20 eV."]}, "run_times": {"this_property": ["Our DFT code, r²SCAN single point with density of states (24 atoms, 81 k-points, 612-point k-mesh for the density of states): 6.1 min on 16 vCPUs (Intel Xeon)."]}}